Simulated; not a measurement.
{"material": "amorphous SiO₂/largely crystalline HfO₂ with an oxide layer of 75% Zr and 25% Na", "family": "dipole layers between amorphous silica and largely crystalline hafnia", "design": {"dopant": "Zr", "codopant": "Na", "share": 25}, "added_cations_1e14_per_cm2": {"Na": 1.81, "Zr": 5.44}, "method": "Learned potentials made this structure. NEP89 quenched the two films, and PET-MAD relaxed them, and then, with every mass set to 25 u, melted the middle of the stack at 5000 K, held it at 3200 K for 4.5 ps, cooled it to 1400 K in 9 ps and then to 100 K, and relaxed it. r²SCAN at 500 eV (PAW, Γ point, dipole correction) then relaxed it for up to 12 steps, towards 0.12 eV/Å. Atoms tagged 0 stayed where the potentials put them, and those tagged 2 moved as one body. The undoped stacks' and crystalline oxides' values were calculated beforehand in the DFT code, with the same PAW files. A threshold shift is the vacuum step of a blank, which is the same stack with a layer of HfO₂, less this stack's.", "check_against_measurements": "This method missed its check: for six elements, differences between mean shifts were 0.32 V off, where 0.25 was allowed and predicting no change gives 0.44. That supports a large change's direction, and not its size. The other quantities are unchecked. No measured shift was compared for Na. No measured shift was compared for Zr.", "limits": "There is no silicon channel, gate metal or fixed charge, and the layer was put at the interface by hand. The potentials have no explicit long-range electrostatics. PET-MAD's energies favour large dipoles more than r²SCAN's do, so it probably exaggerates differences between layers. The slab's free faces can set its gap. The melt's height is fixed by an assumed volume for each oxide, which the added thickness mostly repeats.", "note": "This is one small glass. Its step scatters from glass to glass by 0.6 to 1.2 V, depending on the layer, so only the mean of many is a prediction. A state's shares are as the DFT code divides it among the atoms, and another division would give other shares.", "zero_of_the_shifts": "The blank only adds HfO₂ to HfO₂, which should shift nothing, yet its vacuum step lies 0.26 ± 0.05 V from that of the stack with no layer, for an unknown cause. So the zero of these shifts is unsure by about that much, and those from the blank were mostly more negative than the measured ones.", "threshold_shift_of_all_cells_V": {"mean": -0.462, "standard_error": 0.076, "cells": 128, "mean_from_the_stack_with_no_layer": -0.198}, "r2SCAN": {"vacuum_step_hafnia_less_silica_eV": -0.873, "slab_gap_eV": 3.977, "highest_filled_state_shares": {"Si": 0.06, "O": 0.93, "Hf": 0.0, "Zr": 0.0, "Na": 0.01}, "lowest_empty_state_shares": {"Si": 0.01, "O": 0.32, "Hf": 0.1, "Zr": 0.57, "Na": 0.0}, "threshold_shift_V": -1.529, "largest_force_left_eV_per_angstrom": 0.115, "dopants": {"Na": {"effective_coordination_number": 2.7, "oxygen_bond_angstrom": 2.343, "share_of_its_oxygens_on_Si": 1.0, "share_of_its_oxygens_on_Hf": 0.0}, "Zr": {"effective_coordination_number": 5.13, "oxygen_bond_angstrom": 2.073, "share_of_its_oxygens_on_Si": 0.28, "share_of_its_oxygens_on_Hf": 0.72}}, "Si_O_Si_bridges": 41, "oxygens_on_one_Si": 14, "O_O_bonds": 0}, "structure_from_the_learned_potentials": {"cell_angstrom": [10.5, 10.5, 29.0], "elements": "Si O O O O O Si Si Si O O Si O O O O Si O Si O O Si Si O O O Si O O Si O O Si Si O Si O Si O O Si Si Si O O O O O Si O O O O O O O O O Si O O O Si O Si O Si O O O Si O Hf Hf Hf O O O O O O O O O O O O Hf Hf Hf O O Hf Hf Hf O Hf Hf O Hf Hf O O O O O Hf O O O Hf Hf O Hf O O O Hf O Hf O O O O O O O O Hf O O O O O O Hf Hf Hf O Hf O O O O Zr O Na O O O Na O Zr O O O O O Zr O Zr O Zr Zr O", "tags": "111000101110100101011000000101000111100011001001010100101011011010010101222211222112211111121122212121211122111121112212211112222212212122211122111111111111111111111", "positions_angstrom": [[0.262, 4.868, 10.419], [10.049, 3.075, 14.143], [4.008, 0.273, 9.356], [1.648, 9.165, 5.637], [3.771, 7.743, 5.26], [7.476, 1.032, 5.9], [6.535, 7.316, 14.978], [8.667, 5.42, 8.314], [9.339, 6.258, 14.491], [0.658, 0.525, 12.851], [10.444, 3.864, 11.65], [5.131, 8.196, 6.046], [6.16, 1.035, 12.995], [7.151, 5.95, 8.194], [3.136, 3.356, 7.203], [7.464, 9.491, 11.736], [9.757, 3.975, 6.291], [9.666, 5.958, 16.013], [4.71, 3.02, 7.175], [8.761, 5.149, 13.394], [0.758, 6.26, 11.043], [0.182, 9.459, 6.253], [2.316, 7.725, 5.956], [6.136, 0.165, 7.923], [9.752, 8.157, 5.916], [8.655, 4.036, 7.48], [6.038, 0.501, 6.363], [2.263, 9.972, 11.059], [9.465, 2.635, 5.486], [0.886, 7.29, 12.284], [4.958, 1.707, 6.237], [1.26, 6.576, 5.537], [10.224, 6.617, 6.101], [3.684, 9.573, 10.436], [2.433, 7.411, 12.674], [9.354, 3.724, 12.852], [5.478, 7.004, 13.801], [5.891, 5.716, 7.205], [1.317, 1.88, 8.504], [0.708, 3.971, 7.008], [5.4, 1.101, 9.087], [3.1, 3.561, 15.166], [0.189, 0.71, 8.663], [9.818, 6.382, 7.673], [8.21, 2.667, 12.368], [0.458, 9.828, 7.829], [9.933, 0.17, 5.538], [6.256, 1.082, 10.438], [9.016, 1.282, 6.254], [1.448, 4.308, 9.419], [6.062, 6.858, 6.031], [10.468, 0.366, 10.224], [9.345, 1.273, 7.874], [4.539, 5.926, 8.096], [3.658, 8.025, 9.849], [2.402, 7.455, 7.566], [10.392, 9.138, 15.388], [9.585, 5.311, 5.363], [0.715, 10.161, 11.491], [2.823, 4.185, 16.6], [4.741, 8.423, 7.617], [0.098, 6.831, 13.628], [7.507, 1.796, 13.562], [5.104, 2.772, 8.719], [6.279, 10.471, 11.669], [5.697, 9.625, 5.54], [1.774, 3.389, 8.073], [9.252, 5.159, 9.804], [5.662, 4.224, 6.605], [2.073, 2.382, 14.699], [3.788, 7.325, 8.373], [4.773, 9.767, 11.629], [4.447, 4.452, 23.301], [7.947, 9.704, 23.319], [6.196, 1.788, 22.204], [7.947, 0.672, 21.926], [2.634, 7.334, 20.106], [8.078, 9.944, 17.814], [6.198, 8.41, 23.688], [4.448, 3.199, 21.716], [7.95, 8.454, 21.733], [2.731, 0.108, 16.389], [2.871, 4.535, 19.418], [6.194, 5.599, 23.733], [6.193, 0.353, 23.74], [4.492, 1.738, 18.147], [7.215, 2.903, 14.704], [2.549, 5.794, 17.73], [4.411, 8.354, 19.595], [6.264, 5.968, 18.228], [6.202, 7.246, 20.006], [4.447, 0.672, 21.919], [3.518, 6.765, 14.165], [9.558, 5.926, 18.123], [4.446, 9.706, 23.316], [0.946, 0.673, 21.919], [0.946, 4.453, 23.306], [7.929, 3.475, 19.63], [4.449, 8.452, 21.732], [9.702, 0.832, 18.402], [7.945, 4.452, 23.304], [0.151, 8.654, 11.772], [2.696, 0.356, 23.737], [9.7, 0.948, 16.319], [6.29, 9.72, 19.891], [4.822, 9.518, 17.82], [2.698, 7.042, 22.213], [9.693, 3.16, 23.679], [9.657, 2.074, 20.05], [0.78, 4.877, 18.061], [4.536, 3.377, 19.548], [0.965, 8.607, 19.621], [9.7, 8.412, 23.689], [8.025, 8.592, 19.606], [9.631, 4.588, 19.807], [6.261, 6.291, 16.166], [7.947, 5.927, 21.921], [9.696, 1.79, 22.208], [6.197, 4.598, 19.9], [9.698, 7.043, 22.214], [2.698, 5.601, 23.734], [6.193, 2.017, 20.089], [2.813, 9.786, 19.63], [9.775, 7.271, 19.946], [2.71, 2.098, 20.074], [2.698, 3.16, 23.671], [0.942, 3.2, 21.722], [9.698, 0.355, 23.741], [2.697, 1.789, 22.202], [7.946, 3.2, 21.719], [2.387, 6.792, 15.88], [9.696, 5.6, 23.734], [0.948, 5.925, 21.92], [7.943, 4.701, 17.921], [0.947, 8.451, 21.732], [0.962, 3.537, 19.601], [0.947, 9.707, 23.315], [6.197, 7.043, 22.212], [6.195, 3.158, 23.673], [4.682, 10.014, 15.953], [7.819, 2.036, 18.129], [0.925, 2.054, 18.197], [4.448, 5.925, 21.915], [2.697, 8.413, 23.686], [2.578, 0.835, 18.382], [4.504, 2.682, 15.19], [8.098, 7.509, 11.913], [6.252, 0.835, 16.311], [4.335, 6.825, 18.197], [8.486, 0.604, 14.129], [4.01, 1.926, 12.942], [5.298, 4.158, 17.671], [1.61, 8.74, 16.263], [0.877, 9.968, 17.986], [3.526, 8.736, 14.967], [6.447, 8.919, 15.425], [1.088, 7.464, 17.889], [9.683, 9.828, 19.826], [8.478, 9.854, 15.715], [3.3, 4.744, 14.066], [6.111, 2.883, 16.321], [7.946, 7.281, 18.086], [0.343, 1.4, 14.618], [6.275, 0.625, 18.532], [8.121, 7.404, 14.441]]}, "structure_after_r2SCAN": {"cell_angstrom": [10.5, 10.5, 29.0], "elements": "Si O O O O O Si Si Si O O Si O O O O Si O Si O O Si Si O O O Si O O Si O O Si Si O Si O Si O O Si Si Si O O O O O Si O O O O O O O O O Si O O O Si O Si O Si O O O Si O Hf Hf Hf O O O O O O O O O O O O Hf Hf Hf O O Hf Hf Hf O Hf Hf O Hf Hf O O O O O Hf O O O Hf Hf O Hf O O O Hf O Hf O O O O O O O O Hf O O O O O O Hf Hf Hf O Hf O O O O Zr O Na O O O Na O Zr O O O O O Zr O Zr O Zr Zr O", "tags": "111000101110100101011000000101000111100011001001010100101011011010010101222211222112211111121122212121211122111121112212211112222212212122211122111111111111111111111", "positions_angstrom": [[0.312, 4.862, 10.378], [10.283, 2.971, 14.082], [4.032, 0.271, 9.338], [1.648, 9.165, 5.637], [3.771, 7.743, 5.26], [7.476, 1.032, 5.9], [6.807, 7.147, 14.861], [8.667, 5.42, 8.314], [9.584, 6.103, 14.401], [0.787, 0.49, 12.776], [10.586, 3.822, 11.586], [5.131, 8.196, 6.046], [6.357, 0.894, 12.956], [7.151, 5.95, 8.194], [3.136, 3.356, 7.203], [7.494, 9.38, 11.484], [9.757, 3.975, 6.291], [9.962, 5.767, 15.894], [4.71, 3.02, 7.175], [8.922, 5.014, 13.341], [0.836, 6.266, 10.939], [0.182, 9.459, 6.253], [2.316, 7.725, 5.956], [6.136, 0.165, 7.923], [9.752, 8.157, 5.916], [8.655, 4.036, 7.48], [6.038, 0.501, 6.363], [2.288, 9.929, 10.967], [9.465, 2.635, 5.486], [1.047, 7.238, 12.207], [4.958, 1.707, 6.237], [1.26, 6.576, 5.537], [10.224, 6.617, 6.101], [3.73, 9.561, 10.408], [2.606, 7.363, 12.546], [9.535, 3.593, 12.807], [5.783, 6.871, 13.644], [5.891, 5.716, 7.205], [1.317, 1.88, 8.504], [0.708, 3.971, 7.008], [5.413, 1.11, 9.081], [3.411, 3.458, 14.938], [0.189, 0.71, 8.663], [9.818, 6.382, 7.673], [8.436, 2.502, 12.292], [0.458, 9.828, 7.829], [9.933, 0.17, 5.538], [6.273, 1.097, 10.425], [9.016, 1.282, 6.254], [1.509, 4.322, 9.39], [6.062, 6.858, 6.031], [10.47, 0.328, 10.215], [9.345, 1.273, 7.874], [4.539, 5.926, 8.096], [3.707, 8.009, 9.847], [2.402, 7.455, 7.566], [10.703, 8.961, 15.236], [9.585, 5.311, 5.363], [0.764, 10.108, 11.444], [3.13, 4.047, 16.381], [4.741, 8.423, 7.617], [0.337, 6.661, 13.534], [7.741, 1.618, 13.484], [5.104, 2.772, 8.719], [6.358, 10.413, 11.585], [5.697, 9.625, 5.54], [1.774, 3.389, 8.073], [9.288, 5.138, 9.79], [5.662, 4.224, 6.605], [2.38, 2.302, 14.429], [3.788, 7.325, 8.373], [4.81, 9.788, 11.605], [4.811, 4.189, 23.112], [8.311, 9.442, 23.131], [6.56, 1.525, 22.016], [8.311, 0.41, 21.738], [2.99, 7.086, 19.905], [8.417, 9.718, 17.653], [6.562, 8.147, 23.5], [4.812, 2.936, 21.528], [8.314, 8.191, 21.545], [3.011, -0.0, 16.161], [3.227, 4.307, 19.225], [6.558, 5.336, 23.545], [6.557, 0.09, 23.552], [4.863, 1.581, 17.908], [7.513, 2.724, 14.633], [2.899, 5.626, 17.559], [4.758, 8.15, 19.408], [6.611, 5.756, 18.072], [6.553, 7.011, 19.827], [4.811, 0.409, 21.73], [3.795, 6.657, 13.957], [9.891, 5.685, 17.987], [4.81, 9.443, 23.127], [1.31, 0.41, 21.731], [1.31, 4.19, 23.118], [8.279, 3.231, 19.458], [4.813, 8.188, 21.544], [10.066, 0.603, 18.235], [8.309, 4.189, 23.116], [0.242, 8.599, 11.784], [3.061, 0.093, 23.548], [9.998, 0.749, 16.167], [6.623, 9.472, 19.679], [5.035, 9.407, 17.649], [3.062, 6.779, 22.025], [10.057, 2.897, 23.491], [10.034, 1.828, 19.87], [1.141, 4.691, 17.914], [4.886, 3.159, 19.38], [1.327, 8.377, 19.446], [10.064, 8.149, 23.501], [8.374, 8.36, 19.426], [9.986, 4.333, 19.641], [6.594, 6.061, 15.998], [8.311, 5.664, 21.732], [10.06, 1.528, 22.02], [6.55, 4.358, 19.739], [10.062, 6.78, 22.026], [3.062, 5.338, 23.546], [6.529, 1.762, 19.902], [3.144, 9.563, 19.489], [10.135, 7.028, 19.758], [3.081, 1.856, 19.877], [3.062, 2.897, 23.483], [1.306, 2.937, 21.534], [10.062, 0.092, 23.552], [3.061, 1.526, 22.014], [8.31, 2.937, 21.531], [2.737, 6.63, 15.688], [10.06, 5.337, 23.546], [1.312, 5.662, 21.732], [8.275, 4.475, 17.775], [1.311, 8.188, 21.544], [1.329, 3.309, 19.415], [1.311, 9.444, 23.127], [6.561, 6.78, 22.024], [6.56, 2.895, 23.485], [4.969, 9.899, 15.761], [8.179, 1.795, 17.98], [1.298, 1.839, 17.997], [4.812, 5.662, 21.727], [3.061, 8.15, 23.498], [2.952, 0.6, 18.205], [4.796, 2.553, 14.979], [8.259, 7.466, 11.866], [6.587, 0.636, 16.142], [4.699, 6.655, 18.003], [8.7, 0.395, 13.994], [4.128, 1.756, 12.771], [5.583, 4.0, 17.52], [1.928, 8.573, 16.084], [1.246, 9.766, 17.821], [3.834, 8.593, 14.796], [6.7, 8.725, 15.347], [1.465, 7.275, 17.7], [10.037, 9.587, 19.644], [8.765, 9.641, 15.553], [3.617, 4.644, 13.844], [6.339, 2.692, 16.195], [8.292, 7.059, 17.912], [0.647, 1.324, 14.554], [6.627, 0.404, 18.341], [8.415, 7.308, 14.371]]}, "run_times": ["melt and quench of 2 cells with the learned potential PET-MAD, 64 runs (165 atoms): 2,110 to 6,546 s each on 4 vCPUs (AMD EPYC, Intel Xeon).", "r²SCAN relaxation, 128 runs (165 atoms): 109 to 1,124 s each on 16 vCPUs (AMD EPYC, Intel Xeon).", "HSE06 single point, 4 runs (165 atoms): 453 to 757 s each on 16 vCPUs (AMD EPYC)."]}